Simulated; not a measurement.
{"formula": "Sn4As3", "space_group": "R-3m", "property": "electric field gradients and quadrupole couplings", "method": {"name": "r²SCAN+rVV10", "program": "dft", "known_error": "In our tests on 74 crystals, 83 quadrupole couplings of various elements lay typically 10% from the measured ones, and within 25% four times in five, though small ones can be far off."}, "notes": ["The gradients are for atoms at rest. Vzz is the tensor's principal value of largest size. A coupling is the size of eQVzz/h, for the isotope's tabulated quadrupole moment Q (Stone, IAEA, INDC(NDS)-0833, 2021). A site's number counts its element's sites in the structure's order.", "Spin–orbit coupling is left out, which can move the gradients at and beside Sn. In our tests it moved some heavy elements' by next to nothing, and Bi's in Bi₂Se₃ by over half."], "caution": "Some of these results are doubtful; see the notes after them.", "values": {"sites": {"Sn1": {"Vzz_1e21_V_per_m2": -5.14, "asymmetry": 0.0}, "Sn2": {"Vzz_1e21_V_per_m2": 0.06, "asymmetry": 0.0}, "As1": {"Vzz_1e21_V_per_m2": 1.38, "asymmetry": 0.0, "Vzz_axis": "along c", "isotope": "75As", "quadrupole_coupling_size_MHz": 10.3, "highest_NQR_line_MHz": 5.17}, "As2": {"Vzz_1e21_V_per_m2": 0.53, "asymmetry": 0.0, "Vzz_axis": "along c", "isotope": "75As", "quadrupole_coupling_size_MHz": 4.01, "highest_NQR_line_MHz": 2.0}}}, "structure": {"cell": {"a": 4.092, "c": 36.105}, "sites": [["Sn", "6c", 0, 0, 0.1357], ["Sn", "6c", 0, 0, 0.289], ["As", "3a", 0, 0, 0], ["As", "6c", 0, 0, 0.4297]], "relaxed_in": "r²SCAN+rVV10", "starting_structure": "a calculated one from the Materials Project"}, "ground_state": {"method": "r²SCAN+rVV10", "program": "dft", "energy_above_hull_meV_per_atom": 0, "magnetic_order": "none"}, "notes_on_the_results": {"notes": ["At As1, a coarser mesh of k-points changes the gradient by 9%.", "By Löwdin's projections, As1's p orbital along the axis of Vzz holds 1.22 electrons, and the two across it 1.22 each on average; As2's p orbital along the axis of Vzz holds 1.21 electrons, and the two across it 1.20 each on average. These counts move charge from anions to cations, so they compare only between sites with like neighbours, and to about 0.03 electron. So small an imbalance says little about the gradient.", "At Sn1 and Sn2, a coarser mesh of k-points may change the gradient by up to a quarter, or by 0.04 × 10²¹ V/m² where it is small."]}, "run_times": {"this_property": ["r²SCAN+rVV10 single point with electric field gradients, 2 runs (7 atoms): 8 s (1,250 k-points) and 17 s (2,646 k-points) on 16 vCPUs (AMD EPYC).", "r²SCAN+rVV10 single point (7 atoms, 675 k-points): 16 s on 4 vCPUs (AMD EPYC).", "Together these used 7.7 vCPU-minutes."]}}